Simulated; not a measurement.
{"formula": "PdH6C4O4", "space_group": "P2_1/m", "property": "spin–orbit splittings at the band edges", "method": {"name": "r²SCAN with spin–orbit coupling", "program": "dft", "known_error": "In our tests on 11 semiconductors with no atom heavier than tellurium, r²SCAN's split-off energies were typically 5% under the measured ones (in Carrier and Wei, arXiv:cond-mat/0403409), while its gaps are usually too narrow, and its spin splittings have had only one test against measurement (Sakano et al., arXiv:1205.3005)."}, "notes": ["The bands, and so the gap, were made self-consistent with spin–orbit coupling, with no atom moved.", "The crystal has an inversion, which with time reversal keeps every level twofold, so no band's spins are split.", "Coordinates of k are in the reciprocal axes of the conventional cell."], "caution": "The crystal's structure or ground state is in some doubt; see the notes after the results.", "values": {"r²SCAN_gap_without_the_coupling_eV": 0.89, "r²SCAN_gap_with_the_coupling_eV": 0.89, "valence_top_at": "Γ", "conduction_bottom_at": "zone-boundary point k = (0, 0, 0.5)", "valence_spin_splitting_meV": 0, "valence_spin_splitting_coefficient_α_eV_Å": 0, "conduction_spin_splitting_meV": 0, "conduction_spin_splitting_coefficient_α_eV_Å": 0}, "structure": {"cell": {"a": 7.353, "b": 5.775, "c": 7.705, "beta": 97.21}, "sites": [["Pd", "2a", 0, 0, 0], ["H", "2e", 0.3534, 0.25, 0.5805], ["H", "2e", 0.543, 0.25, 0.3552], ["H", "4f", 0.1707, 0.0954, 0.46], ["H", "4f", 0.3989, 0.5965, 0.8287], ["C", "2e", 0.1132, 0.25, 0.7005], ["C", "2e", 0.2057, 0.25, 0.5377], ["C", "2e", 0.3344, 0.25, 0.1377], ["C", "2e", 0.5327, 0.25, 0.2124], ["O", "4f", 0.0814, 0.0539, 0.7634], ["O", "4f", 0.2595, 0.0538, 0.1099]], "relaxed_in": "r²SCAN+rVV10", "starting_structure": "a measured one from the Crystallography Open Database"}, "ground_state": {"method": "r²SCAN+rVV10", "program": "dft", "energy_above_hull_meV_per_atom": 184, "magnetic_order": "none"}, "notes_on_the_results": {"notes": ["Without the coupling, neither edge is a threefold level that lies clear of the other bands, so no split-off energy is given.", "The remaining notes are on the crystal's structure and ground state.", "Its volume ends 6% smaller than in the measured structure from which it began. The calculation leaves out thermal and zero-point expansion.", "In our tests on compounds of Rh, Ir, Pd, Pt or Au with oxygen or a halogen, so narrow a gap in r²SCAN+rVV10 was typically 45 to 65% narrower than HSE06's, which may itself be too wide."]}, "run_times": {"this_property": ["r²SCAN single point (30 atoms, 32 k-points): 12 s on 4 vCPUs (AMD EPYC).", "r²SCAN single point (30 atoms, 120 k-points): 12 s on 16 vCPUs (AMD EPYC).", "r²SCAN single point with band energies, 2 runs (30 atoms, 72 k-points): 8 s (bands at 28 k-points) and 16 s (bands at 127 k-points) on 16 vCPUs (AMD EPYC).", "r²SCAN+SOC single point with band energies (30 atoms, 48 k-points, with a search for the band edges over many further k-points): 17 s on 16 vCPUs (AMD EPYC).", "Together these used 15 vCPU-minutes."]}}